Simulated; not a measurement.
{"formula": "SrHgGeSe4", "space_group": "Ama2", "property": "phonon spectrum", "method": {"name": "harmonic phonons by finite displacements in r²SCAN+rVV10", "program": "The DFT code for the forces and phonopy 4.13 for the interpolation, with our own scripts for the force constants and sums", "known_error": "In our tests of r²SCAN on insulators without moments, the highest optical frequency at Γ, without any longitudinal shift, was typically 1.3% from the measured one (91 crystals) and the entropy at 298 K 1.2% (62), with nine in ten within about 6 and 4%, but one soft polar mode was 30% too low."}, "notes": ["The force constants are from frozen waves at 6 distinct wavevectors, on a superlattice that is at least 12 Å across.", "The LO–TO splitting is from Born charges and ε∞ found by perturbation theory with r²SCAN.", "The optical frequencies at Γ are without the shift of the longitudinal modes.", "The sums over the modes are given whether or not the crystal survives to each temperature, and leave out anharmonicity and thermal expansion.", "An instability between the calculated wavevectors could be missed, as could a weak one to a uniform strain.", "The Debye temperature is that of a Debye spectrum with the same mean frequency, and can lie far from the usual one, which rests on the sound waves.", "The dispersion's lines are in the reciprocal axes of the conventional cell, and run from Γ up to the wave that doubles the primitive cell. A point with * is interpolated, which is least sure for the lowest branches, and can make a real mode imaginary. At ζ = 0 the longitudinal modes have their shift for that direction.", "Wavevectors q are in the reciprocal axes of the conventional cell. After ≡ comes the shortest equivalent one.", "The values leave out spin–orbit coupling.", "The remaining notes are on the crystal's structure and ground state.", "The gap in r²SCAN+rVV10 is typically 20 to 30% too narrow, by our tests."], "structure": {"cell": {"a": 10.827, "b": 10.739, "c": 6.687}, "sites": [["Sr", "4a", 0, 0, 0], ["Hg", "4b", 0.25, 0.1675, 0.4406], ["Ge", "4b", 0.25, 0.2821, 0.9834], ["Se", "4b", 0.25, 0.0896, 0.8022], ["Se", "4b", 0.25, 0.4357, 0.7379], ["Se", "8c", 0.0755, 0.2709, 0.1973]], "relaxed_in": "r²SCAN+rVV10", "starting_structure": "a measured one from the Crystallography Open Database"}, "values": {"has_imaginary_modes": false, "highest_frequency_cm-1": 306, "optical_frequencies_at_gamma_cm-1": [21, 26, 27, 37, 43, 51, 57, 57, 73, 80, 86, 93, 98, 104, 104, 104, 115, 115, 124, 127, 127, 128, 132, 134, 136, 138, 145, 148, 160, 195, 198, 208, 209, 256, 257, 270, 279, 297, 297], "highest_longitudinal_frequency_at_gamma_cm-1": 306, "frequencies_at_zone_boundary_cm-1": {"q = (0, 0, 1) ≡ (0, 1, 0)": [14, 23, 35, 36, 46, 48, 49, 55, 67, 74, 76, 80, 87, 87, 91, 93, 103, 105, 106, 108, 111, 118, 126, 129, 130, 132, 136, 137, 142, 145, 152, 156, 191, 192, 214, 215, 263, 264, 271, 279, 305, 305], "q = (0, 1/2, 1/2)": [19, 21, 25, 35, 44, 48, 55, 58, 59, 61, 71, 75, 82, 87, 91, 94, 98, 99, 100, 110, 110, 113, 120, 126, 130, 131, 131, 139, 142, 156, 158, 161, 196, 199, 206, 208, 259, 266, 274, 275, 300, 306], "q = (1/2, 0, 1) ≡ (1/2, 1, 0)": [20, 20, 35, 35, 49, 49, 58, 58, 66, 66, 75, 75, 89, 89, 96, 96, 100, 100, 110, 110, 112, 112, 124, 124, 133, 133, 139, 139, 143, 143, 154, 154, 191, 191, 215, 215, 263, 263, 276, 276, 305, 305], "q = (1/2, 0, 0)": [20, 20, 23, 23, 25, 25, 42, 42, 54, 54, 66, 66, 75, 75, 99, 99, 105, 105, 108, 108, 120, 120, 126, 126, 128, 128, 136, 136, 145, 145, 165, 165, 196, 196, 208, 208, 256, 256, 280, 280, 297, 297], "q = (1/2, 1/2, 1/2)": [20, 21, 24, 34, 48, 54, 56, 56, 61, 62, 72, 77, 80, 82, 89, 91, 93, 101, 104, 110, 110, 115, 122, 122, 124, 131, 137, 139, 148, 154, 156, 162, 196, 199, 206, 208, 258, 265, 274, 275, 300, 305]}, "dispersion_cm-1": {"(ζ, 0, 0)": {"ζ = 0": [0, 0, 0, 24, 26, 27, 37, 43, 51, 57, 58, 73, 80, 86, 95, 101, 104, 104, 104, 115, 116, 124, 127, 127, 130, 132, 134, 136, 138, 145, 148, 177, 195, 198, 208, 209, 256, 257, 279, 281, 297, 297], "ζ = 1/4*": [11, 13, 18, 25, 25, 33, 35, 39, 49, 57, 66, 69, 75, 83, 97, 102, 103, 105, 105, 113, 118, 123, 125, 127, 128, 129, 135, 137, 144, 145, 153, 174, 195, 198, 208, 208, 256, 257, 279, 280, 297, 297], "ζ = 1/2": [20, 20, 23, 23, 25, 25, 42, 42, 54, 54, 66, 66, 75, 75, 99, 99, 105, 105, 108, 108, 120, 120, 126, 126, 128, 128, 136, 136, 145, 145, 165, 165, 196, 196, 208, 208, 256, 256, 280, 280, 297, 297]}, "(0, ζ, 0)": {"ζ = 0": [0, 0, 0, 21, 26, 27, 40, 43, 51, 57, 57, 73, 80, 93, 96, 98, 104, 104, 105, 115, 115, 124, 127, 128, 129, 134, 134, 138, 145, 145, 153, 160, 195, 201, 209, 210, 256, 264, 270, 279, 297, 306], "ζ = 1/2*": [13, 23, 28, 29, 32, 34, 48, 53, 59, 62, 73, 77, 78, 91, 92, 96, 98, 102, 108, 112, 115, 116, 125, 129, 132, 134, 138, 139, 142, 146, 151, 158, 192, 196, 213, 213, 260, 264, 271, 279, 301, 305], "ζ = 1": [14, 23, 35, 36, 46, 48, 49, 55, 67, 74, 76, 80, 87, 87, 91, 93, 103, 105, 106, 108, 111, 118, 126, 129, 130, 132, 136, 137, 142, 145, 152, 156, 191, 192, 214, 215, 263, 264, 271, 279, 305, 305]}, "(0, 0, ζ)": {"ζ = 0": [0, 0, 0, 21, 26, 27, 37, 43, 51, 57, 57, 73, 82, 86, 93, 98, 104, 104, 106, 115, 115, 124, 127, 127, 128, 132, 134, 136, 140, 148, 152, 160, 198, 200, 208, 212, 257, 262, 270, 279, 297, 306], "ζ = 1/2*": [19, 21, 30, 31, 45, 55, 56, 56, 61, 65, 69, 71, 82, 86, 87, 96, 98, 98, 100, 106, 114, 116, 116, 125, 130, 132, 133, 139, 141, 158, 158, 159, 197, 198, 206, 208, 262, 263, 274, 275, 302, 304], "ζ = 1": [14, 23, 35, 36, 46, 48, 49, 55, 67, 74, 76, 80, 87, 87, 91, 93, 103, 105, 106, 108, 111, 118, 126, 129, 130, 132, 136, 137, 142, 145, 152, 156, 191, 192, 214, 215, 263, 264, 271, 279, 305, 305]}}, "density_of_states": {"bin_width_cm-1": 20, "percent_of_modes": [3, 8, 9, 10, 10, 12, 14, 8, 1, 5, 5, 0, 2, 8, 1, 4]}, "mean_frequency_cm-1": 129, "mean_frequency_by_element_cm-1": {"Sr": 98, "Hg": 58, "Ge": 203, "Se": 137}, "debye_temperature_of_the_mean_frequency_K": 248, "widest_gap_cm-1": 41, "branch_groups": [{"branches": 32, "range_cm-1": [0, 177], "kinetic_energy_percent": {"Se": 56, "Sr": 19, "Hg": 18}}, {"branches": 4, "range_cm-1": [191, 215], "kinetic_energy_percent": {"Se": 89}}, {"branches": 4, "range_cm-1": [256, 281], "kinetic_energy_percent": {"Ge": 58, "Se": 41}}, {"branches": 2, "range_cm-1": [297, 306], "kinetic_energy_percent": {"Ge": 63, "Se": 37}}], "zero_point_energy_meV_per_atom": 24.1, "vibrational_free_energy_meV_per_atom": {"50 K": 22, "100 K": 15, "200 K": -12, "298 K": -51, "600 K": -214, "1000 K": -490}, "vibrational_entropy_J_per_K_mol_atoms": {"50 K": 8.4, "100 K": 18.8, "200 K": 33.3, "298 K": 42.7, "600 K": 59.7, "1000 K": 72.4}, "isochoric_heat_capacity_J_per_K_mol_atoms": {"50 K": 11.3, "100 K": 18.4, "200 K": 22.8, "298 K": 23.9, "600 K": 24.7, "1000 K": 24.8}, "isochoric_specific_heat_at_298_K_J_per_g_K": 0.247, "mean_on_site_force_constant_N_per_m": {"Sr": 57, "Hg": 72, "Ge": 218, "Se": 107}, "rms_displacement_along_one_axis_at_298_K_Å": {"Sr": 0.129, "Hg": 0.211, "Ge": 0.107, "Se": 0.12}, "rms_displacement_along_one_axis_at_0_K_Å": {"Sr": 0.049, "Hg": 0.051, "Ge": 0.042, "Se": 0.046}, "rms_displacement_by_axis_at_298_K_Å": {"Sr": {"a": 0.118, "b": 0.125, "c": 0.141}, "Hg": {"a": 0.295, "b": 0.185, "c": 0.112}, "Ge": {"a": 0.117, "b": 0.106, "c": 0.098}, "Se": {"a": 0.12, "b": 0.12, "c": 0.121}}}, "ground_state": {"method": "r²SCAN+rVV10", "program": "dft", "energy_above_hull_meV_per_atom": 0, "magnetic_order": "none"}, "notes_on_the_results": {"notes": ["The zone's boundary is listed only where a wave doubles the cell. The softest mode there has 90% of its kinetic energy on Hg, and moves the atoms mostly along a. Hg moves furthest."]}, "run_times": {"this_property": ["r²SCAN+rVV10 single point (14 atoms, 64 k-points): 30 s on 4 vCPUs (AMD EPYC).", "r²SCAN+rVV10 single point, 107 runs: from 14 s (14 atoms, 64 k-points) to 49 s (28 atoms, 32 k-points) on 16 vCPUs (AMD EPYC), summing to 54 min.", "r²SCAN DFPT permittivity and Born charges with their ground state (14 atoms, 75 k-points, further k-points of its own for the field's response): 64 s on 16 vCPUs (AMD EPYC).", "phonopy, phonon spectrum and thermal properties from given force constants (14 atoms): 2 s on 4 vCPUs (AMD EPYC).", "phonopy, phonon density of states from given force constants (14 atoms): 2 s on 4 vCPUs (AMD EPYC).", "phonopy, phonon dispersion from given force constants (14 atoms): 2 s on 4 vCPUs (AMD EPYC).", "Together these used 15 vCPU-hours."]}}